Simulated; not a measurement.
{"formula": "ZrZn2", "space_group": "Fd-3m", "property": "sound speeds, the Debye temperature, and rough estimates of the thermal conductivity", "method": {"name": "Christoffel's equation for sound, starting from the crystal as relaxed in r²SCAN", "program": "dft", "run_in": "r²SCAN", "by_quantity": ["Debye temperature, longitudinal speed of sound, transverse speed of sound: r²SCAN, from the elastic constants"], "in_general": "The elastic constants, from strained cells in the ground state's own method, give the speeds and the Debye temperature. Cahill's model gives the conductivity of a glass, and Slack's formula a rough one for the crystal, with no scattering calculated and the anharmonicity guessed from Poisson's ratio. In our test on 51 measured crystals, with r²SCAN's elastic constants, Slack's was typically off by a factor of 2.6, either way. The ground state's own program gives the stresses. Our own scripts fit the elastic constants to them, and apply the published formulas."}, "structure": {"origin_choice": 2, "cell": {"a": 7.354}, "sites": [["Zr", "8a", 0.125, 0.125, 0.125], ["Zn", "16d", 0.5, 0.5, 0.5]], "relaxed_in": "r²SCAN", "starting_structure": "a measured one from the Crystallography Open Database"}, "values": {"longitudinal_sound_speed_of_a_polycrystal_in_km/s": 5.33, "shear_sound_speed_of_a_polycrystal_in_km/s": 3.14, "Debye_mean_of_the_sound_speeds_in_km/s": 3.48, "highest_sound_speed_in_any_direction_in_km/s": 5.37, "lowest_sound_speed_in_any_direction_in_km/s": 3.07, "acoustic_impedance_of_a_polycrystal_in_MRayl": 39.5, "Debye_temperature_from_the_elastic_constants_in_K": 406, "least_lattice_thermal_conductivity_at_300_K_by_Cahill's_model_in_W/(m_K)": 0.89, "lattice_thermal_conductivity_at_300_K_by_Slack's_formula_in_W/(m_K)": null}, "notes_on_the_results": {"notes": ["Sound, from the elastic constants by the DFT code's r²SCAN: in a polycrystal 5.33 km/s lengthwise and 3.14 in shear, from a bulk modulus of 113 GPa, a shear modulus of 73.0 GPa and a density of 7.42 g/cm³. Its acoustic impedance is 39.5 MRayl.", "The three waves' speeds in km/s are 5.28, 3.18 and 3.18 along a. Over all directions they range from 3.07 to 5.37.", "Debye temperature: 406 K, from a mean speed of 3.48 km/s, which is over the single crystal's directions and weights the slowest waves most.", "Cahill's model gives 0.89 W/(m K) at 300 K for the conductivity that its lattice would have as a glass, which is roughly the least that it could have.", "In r²SCAN it is a metal, whose electrons carry and scatter heat, so Slack's estimate is left out."]}, "run_times": {"this_calculation": ["r²SCAN relaxation in a fixed cell for the elastic constants, 3 runs (6 atoms, 13×13×13 k-mesh, spin-polarised): from 21 s (1 step) to 2.0 min (3 steps) on 16 vCPUs, summing to 4.2 min."]}}